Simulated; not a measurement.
{"formula": "NiCr2O4", "space_group": "I4_1/amd", "property": "a calculation that gave no result", "of": {"calculation": "magnetocrystalline anisotropy", "settings": {"functional": "r2SCAN", "self-consistent": false}}, "method": {"name": "magnetocrystalline anisotropy, for the crystal as relaxed in r²SCAN+U (U = 2.4 eV on Ni and 1 eV on Cr)", "program": "dft"}, "notes": ["The remaining notes are on the crystal's structure and ground state.", "In our tests on oxides, the gap in r²SCAN with a U missed measured ones by 0.5 eV on average, and was about as often too wide as too narrow.", "r²SCAN+U can choose the wrong magnetic order, or give one to a crystal that really has none."], "caution": "The crystal's structure or ground state is in some doubt; see the notes after the results.", "structure": {"origin_choice": 2, "cell": {"a": 5.96, "c": 8.137}, "sites": [["Ni", "4a", 0, 0.75, 0.125], ["Cr", "8d", 0, 0, 0.5], ["O", "16h", 0, 0.0276, 0.2561]], "relaxed_in": "r²SCAN+U (U = 2.4 eV on Ni and 1 eV on Cr)", "starting_structure": "a measured one from the Crystallography Open Database"}, "ground_state": {"method": "r²SCAN+U", "program": "dft", "energy_above_hull_meV_per_atom": 23, "magnetic_order": "ferrimagnetic", "kind_of_order_is_decided_in_this_method": false}, "notes_on_the_results": {"notes": ["The anisotropy is not settled, since the spins' response to spin–orbit coupling comes out unstable. An unstable response may be the method's fault, or the calculated collinear order may be no minimum.", "The remaining notes are on the crystal's structure and ground state.", "The magnetic order is undecided, since the states that were compared may fill their orbitals differently.", "In rougher runs, whose k-points may differ, another magnetic order has nearly the lowest one's energy, and a gap in r²SCAN+U that is about 0.4 eV wider.", "In its magnetic order, a distortion strains the crystal by up to 1.9% and shifts atoms by up to 0.07 Å, which is averaged out in the structure that is given."]}, "run_times": {"this_calculation": ["r²SCAN single point with force-theorem magnetic anisotropy, stopped by an error, 3 runs (14 atoms, 4×4×4 k-mesh, spin-polarised): 18 to 36 s each on 16 vCPUs (AMD EPYC), summing to 76 s."]}}